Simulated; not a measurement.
{"formula": "Cr3CoB3", "space_group": "Cmcm", "property": "Bader charges", "method": {"name": "r²SCAN, with Bader's analysis of the density", "program": "our DFT code", "known_error": "In our tests on over 100 crystals, our DFT code's and VASP's mean charges of an element differed by 0.01 e in the median, and by about 0.3 e at most, in perchlorates, where our DFT code's match a calculation with all the electrons."}, "notes": ["Sites are numbered by element in the order of the structure's list, and are given only where an element's atoms differ by 0.05 e or more.", "A Bader charge is not an oxidation state: in a salt it's usually smaller, and in an alloy it also counts how the atoms share the space.", "Our own script averages the atoms' charges, and gives any maximum of the density on a bond between two like atoms of a non-metal or metalloid to those atoms.", "Electrons between the atoms, as in an electride, count as an atom's unless the density has a maximum there.", "The remaining notes are on the crystal's structure and ground state.", "r²SCAN puts the magnetic metals Cr, Fe and Co too low in energy beside many of their compounds, so one that has been made can seem unstable, most of all where that element is among its competing phases.", "r²SCAN can give a metal moments that are too large, or that the real one lacks, and can choose the wrong order."], "structure": {"cell": {"a": 2.973, "b": 7.964, "c": 10.256}, "sites": [["Cr", "4c", 0, 0.0027, 0.25], ["Cr", "8f", 0, 0.2912, 0.1105], ["Co", "4a", 0, 0, 0], ["B", "4c", 0, 0.7144, 0.25], ["B", "8f", 0, 0.4089, 0.6065]], "relaxed_in": "r²SCAN", "starting_structure": "a guess, made by putting other elements into another crystal's structure, and relaxing or resizing it with learned potentials"}, "values": {"mean_charges_e": {"Cr": 0.89, "Co": -0.38, "B": -0.77}, "charges_of_unlike_sites_e": {"B1": -0.9, "B2": -0.7}, "mean_basin_volumes_Å3": {"Cr": 8.9, "Co": 10.2, "B": 8.0}}, "ground_state": {"method": "r²SCAN", "program": "our DFT code", "energy_above_hull_meV_per_atom": 53, "magnetic_order": "antiferromagnetic"}, "run_times": {"this_property": ["Our DFT code, r²SCAN single point with Bader charges (14 atoms, 864 k-points, spin-polarised): 2.0 min on 16 vCPUs (AMD EPYC)."]}}